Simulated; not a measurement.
{"formula": "Li2NbO2N", "space_group": "C2/c", "property": "spin–orbit splittings at the band edges", "method": {"name": "r²SCAN with spin–orbit coupling", "program": "dft", "known_error": "In our tests on 11 semiconductors with no atom heavier than tellurium, r²SCAN's split-off energies were typically 5% under the measured ones (in Carrier and Wei, arXiv:cond-mat/0403409), while its gaps are usually too narrow, and its spin splittings have had only one test against measurement (Sakano et al., arXiv:1205.3005)."}, "notes": ["The bands, and so the gap, were made self-consistent with spin–orbit coupling, with no atom moved.", "The crystal has an inversion, which with time reversal keeps every level twofold, so no band's spins are split.", "Coordinates of k are in the reciprocal axes of the conventional cell.", "The remaining notes are on the crystal's structure and ground state.", "The gap in r²SCAN is typically 20 to 30% too narrow, by our tests."], "structure": {"cell": {"a": 5.324, "b": 8.984, "c": 5.193, "beta": 111.5}, "sites": [["Li", "4e", 0, 0.2439, 0.25], ["Li", "4e", 0, 0.9289, 0.25], ["Nb", "4e", 0, 0.608, 0.25], ["O", "8f", 0.2224, 0.4258, 0.519], ["N", "4c", 0.25, 0.25, 0]], "relaxed_in": "r²SCAN", "starting_structure": "a calculated one, made by putting other elements into a structure from the Materials Project or the Crystallography Open Database and relaxing it with the learned potential PET-OMat"}, "values": {"r²SCAN_gap_without_the_coupling_eV": 1.59, "r²SCAN_gap_with_the_coupling_eV": 1.59, "valence_top_at": "near k = (0.35, 0, −0.42)", "conduction_bottom_at": "zone-boundary point k = (0, 1, 0)", "valence_spin_splitting_meV": 0, "valence_spin_splitting_coefficient_α_eV_Å": 0, "conduction_spin_splitting_meV": 0, "conduction_spin_splitting_coefficient_α_eV_Å": 0}, "ground_state": {"method": "r²SCAN", "program": "dft", "energy_above_hull_meV_per_atom": 18, "magnetic_order": "none"}, "notes_on_the_results": {"notes": ["Without the coupling, neither edge is a threefold level that lies clear of the other bands, so no split-off energy is given."]}, "run_times": {"this_property": ["r²SCAN+SOC single point with band energies (12 atoms, 100 k-points, with a search for the band edges over many further k-points): 4 s on 16 vCPUs (Intel Xeon)."]}}